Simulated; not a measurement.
{"formula": "CsKGeSe2S", "space_group": "C2/m", "property": "band gap", "method": {"name": "HSE06, without phonons or spin–orbit coupling, but for the values that name the coupling", "program": "dft", "known_error": "In our tests on 150 semiconductors to which it gave 1 to 4 eV, HSE06 missed the measured gap by 0.3 eV on average, and was up to about 1 eV too narrow in ionic ones."}, "notes": ["Coordinates of k are in the reciprocal axes of the conventional cell."], "structure": {"cell": {"a": 13.666, "b": 7.073, "c": 9.981, "beta": 126.34}, "sites": [["Cs", "4i", 0.1988, 0, 0.8297], ["K", "4i", 0.4205, 0, 0.6305], ["Ge", "4i", 0.1287, 0, 0.1945], ["Se", "4g", 0, 0.2513, 0], ["Se", "4i", 0.1234, 0, 0.4199], ["S", "4i", 0.3063, 0, 0.246]], "relaxed_in": "r²SCAN+rVV10", "starting_structure": "a calculated one from the Open Quantum Materials Database"}, "values": {"band_gap_eV": 2.48, "gap_type": "indirect", "valence_top_at": "zone-boundary point k = (1, 0, 0)", "conduction_bottom_at": "zone-boundary point k = (1, 0, −0.5)", "least_direct_gap_eV": 2.57, "least_direct_gap_at": "zone-boundary point k = (1, 0, −0.5)", "band_gap_with_spin_orbit_eV": 2.47}, "ground_state": {"method": "r²SCAN+rVV10", "program": "dft", "energy_above_hull_meV_per_atom": 2, "band_gap_eV": 1.86, "magnetic_order": "none"}, "notes_on_the_results": {"notes": ["The gap with spin–orbit coupling is HSE06's, less the 0.01 eV that the coupling takes from the gap in r²SCAN on this structure."]}, "run_times": {"this_property": ["HSE06 single point with band energies (12 atoms, 30 k-points, bands at 5 k-points): 41 s on 16 vCPUs (Intel Xeon).", "r²SCAN single point, 2 runs (12 atoms): 9 s (30 k-points) and 18 s (108 k-points) on 4 vCPUs (Intel Xeon).", "r²SCAN single point with band energies (12 atoms, 30 k-points, bands at 63 k-points): 18 s on 16 vCPUs (Intel Xeon).", "r²SCAN single point with band energies (12 atoms, 30 k-points, bands at 10 k-points): 15 s on 4 vCPUs (Intel Xeon).", "r²SCAN+SOC single point with band energies (12 atoms, 30 k-points, with a search for the band edges over many further k-points): 31 s on 16 vCPUs (Intel Xeon).", "Together these used 27 vCPU-minutes.", "Of these, the runs added for a study of the band edges with spin–orbit coupling (methods run: r²SCAN, r²SCAN+SOC) used 16 vCPU-minutes.", "A calculation may also rest on runs that weren't added for it."]}}